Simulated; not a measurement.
{"formula": "CeTl2Sn", "space_group": "P4/mmm", "property": "Mössbauer parameters", "of": {"nucleus": "119Sn"}, "method": {"name": "r²SCAN", "program": "dft", "known_error": "In our tests its isomer shifts missed 27 measured ones by 0.12 mm/s on average, and its splittings were typically a quarter off, and too large for tin(II)."}, "notes": ["The parameters are for atoms at rest. Velocities are for the γ ray of 23.87 keV. The splitting has the sign of eQVzz, for the excited level's tabulated quadrupole moment Q of −132 mb (Stone, IAEA, INDC(NDS)-0833, 2021).", "The hyperfine field rests on the calculated magnetic order, leaves out its orbital and dipolar parts, and isn't given as a value. At Sb in Pd₂MnSb it was 15% too large (Phys. Rev. C 13, OSTI 7362589).", "The isomer shift is against CaSnO₃ or SnO₂, from the density at the nucleus by a straight line that is fitted to the measured shifts of 27 sites. How well it ranks similar crystals hasn't been tested.", "Spin–orbit coupling is left out, which can move the gradients at and beside Ce, Tl and Sn. In our tests it moved some heavy elements' by next to nothing, and Bi's in Bi₂Se₃ by over half.", "The gradients are those of the magnetic state, whose order, uneven filling of the orbitals or slight distortion can give a site a gradient or an asymmetry that the structure's symmetry forbids.", "The remaining notes are on the crystal's structure and ground state.", "r²SCAN leaves the 4f electron of trivalent Ce at the Fermi level, which can make an insulator a metal. A partly filled 4f shell has several states in r²SCAN, and a calculation can end in one that is up to 0.1 eV per atom above the lowest.", "r²SCAN can give a metal moments that are too large, or that the real one lacks, and can choose the wrong order."], "caution": "The crystal's structure or ground state is in some doubt; see the notes after the results.", "values": {"sites": {"Sn": {"isomer_shift_mm_per_s": 2.35, "quadrupole_splitting_mm_per_s": -1.84, "Vzz_1e21_V_per_m2": 22.1, "asymmetry": 0.09, "Vzz_axis": "along c", "contact_hyperfine_field_T": null}}}, "structure": {"cell": {"a": 4.743, "c": 4.91}, "sites": [["Ce", "1a", 0, 0, 0], ["Tl", "2e", 0, 0.5, 0.5], ["Sn", "1c", 0.5, 0.5, 0]], "relaxed_in": "r²SCAN", "starting_structure": "a calculated one from the Open Quantum Materials Database"}, "ground_state": {"method": "r²SCAN", "program": "dft", "energy_above_hull_meV_per_atom": 0, "magnetic_order": "antiferromagnetic"}, "notes_on_the_results": {"notes": ["At Sn the calculation gives a contact hyperfine field of zero.", "By Löwdin's projections, Sn's valence shell holds 1.41 s and 2.50 p electrons, of which the p orbital along the axis of Vzz holds 0.68 electrons, and the two across it 0.91 each on average. These counts move charge from anions to cations, so they compare only between sites with like neighbours, and to about 0.03 electron. In our tests such counts followed large changes of a gradient, but not always those of about 10%. In a few test crystals an s electron was worth about +3.6 mm/s of shift, and a p electron −0.4.", "The remaining notes are on the crystal's structure and ground state.", "In its magnetic order, a distortion strains the crystal by up to 0.9%, which is averaged out in the structure that is given."]}, "run_times": {"this_property": ["r²SCAN single point with electric field gradients, 2 runs (8 atoms, spin-polarised): 1.7 min (900 k-points) and 2.9 min (1,728 k-points) on 16 vCPUs (Intel Xeon).", "r²SCAN single point (8 atoms, 432 k-points, spin-polarised): 63 s on 16 vCPUs (Intel Xeon).", "Together these used 90 vCPU-minutes."]}}